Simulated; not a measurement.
{"series": "Sharp joins with TaC(001)", "what_changes": "the other conductor, and with it the match of the lattices", "about": "These values are gathered from the members' own records, and the series may have further members that aren't given here. A pair of members is compared in the methods that have both. The methods disagree on it if two put it in opposite orders, each by more than any stated margin, and it's otherwise too close to tell if one is within that margin. Signs are counted likewise. A percentage is null where the mean size is within the margin. Agreement between methods doesn't show that they're right.", "quantities": [{"quantity": "the specific resistance at 300 K, in fΩ m²", "methods_and_checks": ["Landauer transmission at zero bias between perfect leads, by plane-wave DFT, with every method on one structure. The value is 1/G − (1/G₁ + 1/G₂)/2, where G₁ and G₂ are the ballistic conductances of the two leads alone. This method missed its lab check. On sharp joins of 27 pairs of elemental metals, the main method differed from the resistances measured in cold, mostly sputtered multilayers by a factor of 1.8 on average, with 16 too high, and several off by over threefold. A magnet counted by a quarter of the sum of its two spins' resistances. Without the 4 pairs that mix most in those samples the mean factor was 1.6. Where two pairs' measurements differ by over 75%, it ordered them rightly 83% of the time. Through a layer of h-BN it was many orders of magnitude under the one measurement, whose transferred sheet may not have been in clean contact. We found no usable measurement for a conducting liner, a residue or a compound's join."], "members": [{"member": "Cu(111)", "note": "5:9 cells of TaC:Cu, with their closest rows of metal atoms 16° apart and strains of up to 1.0%. Other forms, in r²SCAN: 1.41 (0.03 J/m² higher).", "r²SCAN": 1.37, "PBEsol": 1.37, "LAK": 1.36, "PBEsol+SOC": 1.38}, {"member": "Ir(111)", "note": "10:15 cells of TaC:Ir, with their closest rows of metal atoms 4° apart and strains of up to 1.9%.", "r²SCAN": 1.64, "PBEsol": 1.56, "LAK": 1.67, "PBEsol+SOC": 1.57}, {"member": "Mo(110)", "note": "5:7 cells of TaC:Mo, with their closest rows of metal atoms 9° apart and strains of up to 0.6%.", "r²SCAN": 1.55, "PBEsol": 1.48, "LAK": 1.6, "PBEsol+SOC": 1.5}, {"member": "Rh(111)", "note": "3:5 cells of TaC:Rh, with their closest rows of metal atoms 14° apart and strains of up to 2.2%.", "r²SCAN": 1.33, "PBEsol": 1.29, "LAK": 1.35, "PBEsol+SOC": 1.31}, {"member": "Ru(0001)", "note": "3:5 cells of TaC:Ru, with their closest rows of metal atoms 14° apart and strains of up to 2.5%. Other forms, in r²SCAN: 1.17 (0.02 J/m² higher).", "r²SCAN": 1.08, "PBEsol": 1.09, "LAK": 1.05, "PBEsol+SOC": 1.1}, {"member": "W(110)", "note": "5:7 cells of TaC:W, with their closest rows of metal atoms 9° apart and strains of up to 0.3%.", "r²SCAN": 2.14, "PBEsol": 1.97, "LAK": 2.31, "PBEsol+SOC": 2.14}], "agreement": {"margin": 0.02, "all methods": {"on_each_member's_sign": {"agree": 6, "disagree": 0}, "on_each_pair's_order": {"agree": 14, "disagree": 0, "too_close_to_tell": 1}}, "PBEsol against r²SCAN": {"on_each_member's_sign": {"agree": 6, "disagree": 0}, "on_each_pair's_order": {"agree": 15, "disagree": 0}, "mean_difference": -0.0583, "mean_absolute_difference_as_percent_of_the_mean_size": 4.1, "mean_absolute_difference_in_changes_between_members_as_percent_of_their_mean_size": 18.3}, "LAK against r²SCAN": {"on_each_member's_sign": {"agree": 6, "disagree": 0}, "on_each_pair's_order": {"agree": 14, "disagree": 0, "too_close_to_tell": 1}, "mean_difference": 0.0383, "mean_absolute_difference_as_percent_of_the_mean_size": 3.4, "mean_absolute_difference_in_changes_between_members_as_percent_of_their_mean_size": 18.6}, "PBEsol+SOC against r²SCAN": {"on_each_member's_sign": {"agree": 6, "disagree": 0}, "on_each_pair's_order": {"agree": 15, "disagree": 0}, "mean_difference": -0.0183, "mean_absolute_difference_as_percent_of_the_mean_size": 1.9, "mean_absolute_difference_in_changes_between_members_as_percent_of_their_mean_size": 10.1}}}, {"quantity": "the work of adhesion (the least, where several interfaces were parted), in J/m²", "methods_and_checks": ["Plane-wave DFT, at 0 K, with the other methods as single points. Works of adhesion missed our lab check, on 12 similar pairs, nearly all with Cu. Clean cells at 0 K differed from the measurements, most of which were made hot, by 99% of their size on average (10 too high)."], "members": [{"member": "Cu(111)", "note": "5:9 cells of TaC:Cu, with their closest rows of metal atoms 16° apart and strains of up to 1.0%.", "r²SCAN": 1.91, "PBEsol": 2.16, "RPBE": 1.34}, {"member": "Ir(111)", "note": "10:15 cells of TaC:Ir, with their closest rows of metal atoms 4° apart and strains of up to 1.9%.", "r²SCAN": 2.9, "PBEsol": 3.07, "RPBE": 2.29}, {"member": "Mo(110)", "note": "5:7 cells of TaC:Mo, with their closest rows of metal atoms 9° apart and strains of up to 0.6%.", "r²SCAN": 3.21, "PBEsol": 3.52, "RPBE": 2.69}, {"member": "Rh(111)", "note": "3:5 cells of TaC:Rh, with their closest rows of metal atoms 14° apart and strains of up to 2.2%.", "r²SCAN": 3.06, "PBEsol": 3.36, "RPBE": 2.43}, {"member": "Ru(0001)", "note": "3:5 cells of TaC:Ru, with their closest rows of metal atoms 14° apart and strains of up to 2.5%.", "r²SCAN": 3.12, "PBEsol": 3.48, "RPBE": 2.51}, {"member": "W(110)", "note": "5:7 cells of TaC:W, with their closest rows of metal atoms 9° apart and strains of up to 0.3%.", "r²SCAN": 3.44, "PBEsol": 3.73, "RPBE": 2.9}], "agreement": {"margin": 0.05, "all methods": {"on_each_member's_sign": {"agree": 6, "disagree": 0}, "on_each_pair's_order": {"agree": 14, "disagree": 0, "too_close_to_tell": 1}}, "PBEsol against r²SCAN": {"on_each_member's_sign": {"agree": 6, "disagree": 0}, "on_each_pair's_order": {"agree": 14, "disagree": 0, "too_close_to_tell": 1}, "mean_difference": 0.28, "mean_absolute_difference_as_percent_of_the_mean_size": 9.5, "mean_absolute_difference_in_changes_between_members_as_percent_of_their_mean_size": 13.2}, "RPBE against r²SCAN": {"on_each_member's_sign": {"agree": 6, "disagree": 0}, "on_each_pair's_order": {"agree": 15, "disagree": 0}, "mean_difference": -0.58, "mean_absolute_difference_as_percent_of_the_mean_size": 19.7, "mean_absolute_difference_in_changes_between_members_as_percent_of_their_mean_size": 9.3}}}]}